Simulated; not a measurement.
{"formula": "Ba2AgAu4Zn3", "space_group": "P-4m2", "property": "Mössbauer parameters", "of": {"nucleus": "197Au"}, "method": {"name": "r²SCAN", "program": "dft", "known_error": "Those of linear gold(I) were 11 to 38% too small, and those of square-planar gold(III) up to 1.9 mm/s off, most of all where the measured one is near zero."}, "notes": ["Spin–orbit coupling is left out, which can move the gradients at and beside Au. In our tests it moved some heavy elements' by next to nothing, and Bi's in Bi₂Se₃ by over half.", "The line was fitted to shifts from −1.47 to +2.45 mm/s, so one outside that range may be further off."], "values": {"sites": {"Au1": {"isomer_shift_mm_per_s": null, "quadrupole_splitting_mm_per_s": 2.35, "Vzz_1e21_V_per_m2": 22.1, "asymmetry": 0, "Vzz_axis": "along c"}, "Au2": {"isomer_shift_mm_per_s": null, "quadrupole_splitting_mm_per_s": 2.54, "Vzz_1e21_V_per_m2": 23.9, "asymmetry": 0, "Vzz_axis": "along c"}, "Au3": {"isomer_shift_mm_per_s": null, "quadrupole_splitting_mm_per_s": -1.27, "Vzz_1e21_V_per_m2": -11.4, "asymmetry": 0.55, "Vzz_axis": "along c (towards a neighbouring Zn)"}}}, "structure": {"cell": {"a": 4.756, "c": 10.24}, "sites": [["Ba", "2g", 0, 0.5, 0.2528], ["Ag", "1a", 0, 0, 0], ["Au", "1c", 0.5, 0.5, 0.5], ["Au", "1d", 0, 0, 0.5], ["Au", "2g", 0, 0.5, 0.8634], ["Zn", "1b", 0.5, 0.5, 0], ["Zn", "2g", 0, 0.5, 0.61]], "relaxed_in": "r²SCAN", "starting_structure": "a calculated one from the Alexandria database"}, "ground_state": {"method": "r²SCAN", "program": "dft", "energy_above_hull_meV_per_atom": 30, "magnetic_order": "none"}, "notes_on_the_results": {"notes": ["The parameters are for atoms at rest. Velocities are for the γ ray of 77.3 keV. The splitting has the sign of eQVzz, for the ground level's tabulated quadrupole moment Q of +547 mb (Stone, IAEA, INDC(NDS)-0833, 2021). A site's number counts its element's sites in the structure's order.", "At Au1 the isomer shift comes out as +5.03 mm/s.", "At Au2 the isomer shift comes out as +5.06 mm/s.", "At Au3 the isomer shift comes out as +4.87 mm/s.", "By Löwdin's projections in the DFT code, Au1's d orbitals hold 9.77 electrons, and dxy + dx²−y² − (dxz + dyz)/2 − dz² is 0.00, with z along the axis of Vzz; Au2's d orbitals hold 9.77 electrons, and dxy + dx²−y² − (dxz + dyz)/2 − dz² is 0.00, with z along the axis of Vzz; Au3's d orbitals hold 9.77 electrons, and dxy + dx²−y² − (dxz + dyz)/2 − dz² is 0.00, with z along the axis of Vzz. These counts move charge from anions to cations, so they compare only between sites with like neighbours, and to about 0.03 electron. A positive imbalance makes Vzz more positive, but uneven p orbitals, which aren't counted, often outweigh it.", "The isomer shift is against a source in Pt, from the density at the nucleus by a straight line that is fitted to the measured shifts of 12 sites. It misses those by nearly a fifth of their range, so the shift isn't given as a value."]}, "run_times": {"this_property": ["r²SCAN single point with electric field gradients (10 atoms, 1,690 k-points): 89 s on 4 vCPUs (Intel Xeon).", "r²SCAN single point with electric field gradients on a coarser k-mesh as a check (10 atoms, 784 k-points): 40 s on 4 vCPUs (Intel Xeon).", "r²SCAN single point (10 atoms, 384 k-points): 56 s on 4 vCPUs (AMD EPYC).", "Together these used 12 vCPU-minutes."]}}